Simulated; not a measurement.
{"formula": "BaSrSiSe4", "space_group": "P2_1/m", "property": "orbital make-up of the electronic states", "method": {"name": "r²SCAN+rVV10, with Löwdin's projections of the states", "program": "our DFT code", "known_error": "In our tests on 61 crystals, our DFT code and VASP agreed within 0.05 eV on a centre and 1 point on a share nine times in ten, but another choice of orbitals often changes a share by 10 to 60% of itself, and typically moves a centre by 0.1 eV, or by 0.3 for an early metal's d and 0.7 for a metal's p."}, "notes": ["Our DFT code projects the states on free atoms' orbitals, made orthogonal by Löwdin's method, and our own script averages over energy, so counts and shares are approximate.", "A shell's centre is the mean energy of the middle 80% of its filled states, over all its element's atoms, and its marks are the means around their 10% and 90% points. Its count includes its share of the bonds, so a formally empty shell has one too.", "Energies are from the valence-band top, and states are counted down to −17 eV. A shell may have gaps between its marks, so its centre is a mean and needn't be a level. Weight in a distant band can pull a mark far out, and the centre too.", "The shares of the highest filled and the lowest empty state are means over any states that are degenerate with them. Those within 0.3 eV can differ, since a flatter band nearby can outweigh that state.", "The rest of the states lies in shells that aren't named, such as most elements' outer s, or in no orbital, as between the atoms. Most metals' empty p shells aren't projected on, so their neighbours' counts and shares take in part of that weight.", "The empty d shells of Ba and Sr are projected on for the shares, and not for the counts.", "The d shells of Ba and Sr are wide enough to take in part of the neighbours' states, so their weight in the filled states can be too high.", "These states are calculated without spin–orbit coupling, which would split Ba 5p and Se 4p.", "The remaining notes are on the crystal's structure and ground state.", "The gap in r²SCAN+rVV10 is typically 20 to 30% too narrow, by our tests."], "values": {"filled_shells": {"Ba 5p": {"electrons_per_atom": 6.0, "centre_eV": -12.65, "lower_mark_eV": -13.2, "upper_mark_eV": -11.8}, "Si 3p": {"electrons_per_atom": 2.3, "centre_eV": null, "lower_mark_eV": null, "upper_mark_eV": -3.0}, "Se 4p": {"electrons_per_atom": 5.0, "centre_eV": -1.87, "lower_mark_eV": -4.4, "upper_mark_eV": -0.6}}, "shares_within_0.3_eV_of_the_valence_band_top_percent": {"Se 4p": 94, "Sr 4d": 2, "Ba 5d": 1, "the rest": 2}, "shares_within_0.3_eV_of_the_conduction_band_bottom_percent": {"Ba 5d": 35, "Se 4p": 16, "Sr 4d": 13, "Si 3p": 6, "the rest": 29}, "shares_of_the_highest_filled_state_percent": {"Se 4p": 96, "Ba 5d": 1, "the rest": 2}, "shares_of_the_lowest_empty_state_percent": {"Ba 5d": 50, "Sr 4d": 28, "Se 4p": 8, "Si 3p": 5, "the rest": 9}}, "structure": {"cell": {"a": 6.903, "b": 6.992, "c": 8.829, "beta": 108.43}, "sites": [["Ba", "2e", 0.2241, 0.25, 0.4274], ["Sr", "2e", 0.2742, 0.25, 0.9484], ["Si", "2e", 0.7114, 0.25, 0.8029], ["Se", "2e", 0.8896, 0.25, 0.0659], ["Se", "2e", 0.9048, 0.25, 0.6362], ["Se", "4f", 0.5025, 0.0041, 0.2525]], "relaxed_in": "r²SCAN+rVV10", "starting_structure": "a calculated one from the Alexandria database"}, "ground_state": {"method": "r²SCAN+rVV10", "program": "our DFT code", "energy_above_hull_meV_per_atom": 0, "magnetic_order": "none"}, "notes_on_the_results": {"notes": ["Part of Si 3p lies far down, among the s bands, which pull its lower mark down to −12.5 eV, and can pull its centre too, which comes out at −5.97 eV, so neither is given as a value.", "The highest energy at which Ba 5p holds most of the states is −12.38 eV, and the next band begins 0.05 eV above that."]}, "run_times": {"this_property": ["Our DFT code, r²SCAN+rVV10 single point with density of states, 2 runs (14 atoms, 48 k-points, 504-point k-mesh for the density of states): 40 to 63 s each on 16 vCPUs (AMD EPYC).", "Of these, the runs added for the analysis of the shells (methods run: r²SCAN+rVV10) used 11 vCPU-minutes.", "Of these, the runs added for the analysis of the band edges (methods run: r²SCAN+rVV10) used 17 vCPU-minutes.", "A calculation may also rest on runs that weren't added for it."]}}